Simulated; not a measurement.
{"formula": "Ba3MgRe2N6", "space_group": "P-3m1", "property": "orbital make-up of the electronic states", "method": {"name": "r²SCAN, with Löwdin's projections of the states", "program": "our DFT code", "known_error": "In our tests on 61 crystals, our DFT code and VASP agreed within 0.05 eV on a centre and 1 point on a share nine times in ten, but another choice of orbitals often changes a share by 10 to 60% of itself, and typically moves a centre by 0.1 eV, or by 0.3 for an early metal's d and 0.7 for a metal's p."}, "notes": ["Our DFT code projects the states on free atoms' orbitals, made orthogonal by Löwdin's method, and our own script averages over energy, so counts and shares are approximate.", "A shell's centre is the mean energy of the middle 80% of its filled states, over all its element's atoms, and its marks are the means around their 10% and 90% points. Its count includes its share of the bonds, so a formally empty shell has one too.", "What a shell has below the lowest energy that is counted, as in the 2s bands of N, O and F, is left out, so its count can be short.", "Energies are from the valence-band top, and states are counted down to −12 eV, or −17 for Ba 5p. A shell may have gaps between its marks, so its centre is a mean and needn't be a level. Weight in a distant band can pull a mark far out, and the centre too.", "The shares of the highest filled and the lowest empty state are means over any states that are degenerate with them. Those within 0.3 eV can differ, since a flatter band nearby can outweigh that state.", "The rest of the states lies in shells that aren't named, such as most elements' outer s, or in no orbital, as between the atoms. Most metals' empty p shells aren't projected on, so their neighbours' counts and shares take in part of that weight.", "The empty d shell of Ba is projected on for the shares, and not for the counts.", "The d shell of Ba is wide enough to take in part of the neighbours' states, so its weight in the filled states can be too high.", "These states are calculated without spin–orbit coupling, which would split Ba 5p and Re 5d.", "The remaining notes are on the crystal's structure and ground state.", "The gap in r²SCAN is typically 20 to 30% too narrow, by our tests."], "structure": {"cell": {"a": 6.12, "c": 7.121}, "sites": [["Ba", "1a", 0, 0, 0], ["Ba", "2d", "1/3", "2/3", 0.3014], ["Mg", "1b", 0, 0, 0.5], ["Re", "2d", "1/3", "2/3", 0.7527], ["N", "6i", 0.1694, 0.8306, 0.697]], "relaxed_in": "r²SCAN", "starting_structure": "a calculated one from the Alexandria database"}, "values": {"filled_shells": {"Ba 5p": {"electrons_per_atom": 6.0, "centre_eV": -12.46, "lower_mark_eV": -13.3, "upper_mark_eV": -11.8}, "Re 5d": {"electrons_per_atom": 4.7, "centre_eV": -3.65, "lower_mark_eV": -5.0, "upper_mark_eV": -0.8}, "N 2p": {"electrons_per_atom": 4.3, "centre_eV": -2.85, "lower_mark_eV": -4.8, "upper_mark_eV": -1.1}}, "shares_within_0.3_eV_of_the_valence_band_top_percent": {"Re 5d": 43, "N 2p": 22, "Ba 5d": 11, "the rest": 23}, "shares_within_0.3_eV_of_the_conduction_band_bottom_percent": {"Ba 5d": 40, "Re 5d": 31, "N 2p": 25, "the rest": 4}, "shares_of_the_highest_filled_state_percent": {"N 2p": 39, "Re 5d": 30, "Ba 5d": 9, "the rest": 21}, "shares_of_the_lowest_empty_state_percent": {"Ba 5d": 48, "Re 5d": 29, "N 2p": 21, "the rest": 2}}, "ground_state": {"method": "r²SCAN", "program": "our DFT code", "energy_above_hull_meV_per_atom": 0, "magnetic_order": "none"}, "notes_on_the_results": {"notes": ["The highest energy at which Ba 5p holds most of the states is −11.74 eV, and the next band begins 6.15 eV above that."]}, "run_times": {"this_property": ["Our DFT code, r²SCAN single point with density of states, 2 runs (12 atoms, 100 k-points, 968-point k-mesh for the density of states): 12 to 28 s each on 16 vCPUs (Intel Xeon).", "Of these, the runs added for the analysis of the shells (methods run: r²SCAN) used 7.5 vCPU-minutes.", "Of these, the runs added for the analysis of the band edges (methods run: r²SCAN) used 3.2 vCPU-minutes.", "A calculation may also rest on runs that weren't added for it."]}}